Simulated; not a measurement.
{"formula": "Sn3S2Br2", "space_group": "C2/m", "property": "spin–orbit splittings at the band edges", "method": {"name": "r²SCAN with spin–orbit coupling", "program": "dft", "known_error": "In our tests on 11 semiconductors with no atom heavier than tellurium, r²SCAN's split-off energies were typically 5% under the measured ones (in Carrier and Wei, arXiv:cond-mat/0403409), while its gaps are usually too narrow, and its spin splittings have had only one test against measurement (Sakano et al., arXiv:1205.3005)."}, "notes": ["The bands, and so the gap, were made self-consistent with spin–orbit coupling, with no atom moved.", "The crystal has an inversion, which with time reversal keeps every level twofold, so no band's spins are split.", "Coordinates of k are in the reciprocal axes of the conventional cell."], "caution": "The crystal's structure or ground state is in some doubt; see the notes after the results.", "values": {"r²SCAN_gap_without_the_coupling_eV": 1.06, "r²SCAN_gap_with_the_coupling_eV": 1.03, "valence_top_at": "near k = (0.64, 0, 0.12)", "conduction_bottom_at": "zone-boundary point k = (1, 0, −0.5)", "valence_spin_splitting_meV": 0, "valence_spin_splitting_coefficient_α_eV_Å": 0, "conduction_spin_splitting_meV": 0, "conduction_spin_splitting_coefficient_α_eV_Å": 0}, "structure": {"cell": {"a": 16.134, "b": 4.07, "c": 6.263, "beta": 105.59}, "sites": [["Sn", "2a", 0, 0, 0], ["Sn", "4i", 0.2487, 0, 0.7671], ["S", "4i", 0.1629, 0, 0.3398], ["Br", "4i", 0.4217, 0, 0.227]], "relaxed_in": "r²SCAN+rVV10", "starting_structure": "a calculated one from the Alexandria database"}, "ground_state": {"method": "r²SCAN+rVV10", "program": "dft", "energy_above_hull_meV_per_atom": 40, "magnetic_order": "none"}, "notes_on_the_results": {"notes": ["Without the coupling, neither edge is a threefold level that lies clear of the other bands, so no split-off energy is given.", "The remaining notes are on the crystal's structure and ground state.", "At its size, the gap in r²SCAN+rVV10 is typically 20 to 40% too narrow, by our tests, and can be under half the real one."]}, "run_times": {"this_property": ["r²SCAN single point, 2 runs (7 atoms): 6 s (48 k-points) and 9 s (200 k-points) on 4 vCPUs.", "r²SCAN single point with band energies, 4 runs (7 atoms, 48 k-points): from 5 s (bands at 11 k-points) to 9 s (bands at 108 k-points) on 4 vCPUs (Intel Xeon), summing to 28 s.", "r²SCAN+SOC single point with band energies (7 atoms, 48 k-points, with a search for the band edges over many further k-points): 10 s on 16 vCPUs (Intel Xeon).", "Together these used 5.5 vCPU-minutes."]}}